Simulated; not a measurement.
{"series": "A metal's adatom takes a ligand from the terrace and desorbs (the metal and its face: Mo on Mo(110); the element that it takes: Cl; the atoms of that element that it already has: 1; its other ligands, which are O atoms: 2)", "what_changes": "the atoms of that element on the cell's terrace", "about": "These values are gathered from the members' own records, and the series may have further members that aren't given here. A pair of members is compared in the methods that have both. The methods disagree on it if two put it in opposite orders, each by more than any stated margin, and it's otherwise too close to tell if one is within that margin. Signs are counted likewise. A percentage is null where the mean size is within the margin. Agreement between methods doesn't show that they're right.", "quantities": [{"quantity": "the barrier to the ligand's uptake, from the lowest earlier minimum, in eV", "methods_and_checks": ["Plane-wave PAW DFT on slabs in the DFT code, with no zero-point terms. A learned potential proposed the structures, r²SCAN+rVV10 converged them, and any other method is a single point on those. This sort of step hasn't been checked against measurements. In a related check of 14 measured bonds of H, O, Cl and I atoms to metals, r²SCAN+rVV10 overbound by a mean 12% (28% in the four with a halogen), where RPBE erred by 5%. RPBE has no dispersion term, so can put a state that dispersion binds, as it does a large adsorbed molecule, far too high. The methods' agreement is therefore also counted without it. Each member's path starts from just one arrangement. So a difference of several tenths of an eV, or as much as a barrier itself, may only reflect the side from which the ligand comes, or a missed path."], "members": [{"member": "1", "note": "One of its adsorbed product's ligands still sits in a hollow of the terrace. The barrier counts from before a move of 1.7 Å to the path's start, whose own saddle wasn't located. ", "r²SCAN+rVV10": 0.69, "rev-vdW-DF2": 0.66, "RPBE": 0.76}, {"member": "4", "note": "One of its adsorbed product's ligands still sits in a hollow of the terrace. Its path ends 0.21 eV above the lowest adsorbed product found.", "r²SCAN+rVV10": 0.66, "rev-vdW-DF2": 0.55, "RPBE": 0.58}, {"member": "6", "note": "Its own record lists a doubt. It counts from a form of the surface 0.17 eV below the prepared one. One of its adsorbed product's ligands still sits in a hollow of the terrace.", "r²SCAN+rVV10": 0.13, "rev-vdW-DF2": 0.11, "RPBE": 0.14}], "agreement": {"margin": 0.03, "all methods but RPBE": {"on_each_member's_sign": {"agree": 3, "disagree": 0}, "on_each_pair's_order": {"agree": 2, "disagree": 0, "too_close_to_tell": 1}}, "all methods": {"on_each_member's_sign": {"agree": 3, "disagree": 0}, "on_each_pair's_order": {"agree": 2, "disagree": 0, "too_close_to_tell": 1}}, "rev-vdW-DF2 against r²SCAN+rVV10": {"on_each_member's_sign": {"agree": 3, "disagree": 0}, "on_each_pair's_order": {"agree": 2, "disagree": 0, "too_close_to_tell": 1}, "mean_difference": -0.0533, "mean_absolute_difference_as_percent_of_the_mean_size": 10.8, "mean_absolute_difference_in_changes_between_members_as_percent_of_their_mean_size": 16.1}, "RPBE against r²SCAN+rVV10": {"on_each_member's_sign": {"agree": 3, "disagree": 0}, "on_each_pair's_order": {"agree": 2, "disagree": 0, "too_close_to_tell": 1}, "mean_difference": 0.0, "mean_absolute_difference_as_percent_of_the_mean_size": 10.8, "mean_absolute_difference_in_changes_between_members_as_percent_of_their_mean_size": 26.8}}}, {"quantity": "the reaction energy of the ligand's uptake, to the lowest adsorbed product found, in eV", "methods_and_checks": ["Plane-wave PAW DFT on slabs in the DFT code, with no zero-point terms. A learned potential proposed the structures, r²SCAN+rVV10 converged them, and any other method is a single point on those. This sort of step hasn't been checked against measurements. In a related check of 14 measured bonds of H, O, Cl and I atoms to metals, r²SCAN+rVV10 overbound by a mean 12% (28% in the four with a halogen), where RPBE erred by 5%. RPBE has no dispersion term, so can put a state that dispersion binds, as it does a large adsorbed molecule, far too high. The methods' agreement is therefore also counted without it."], "members": [{"member": "1", "note": "One of its adsorbed product's ligands still sits in a hollow of the terrace.", "r²SCAN+rVV10": 0.51, "rev-vdW-DF2": 0.44, "RPBE": 0.49}, {"member": "4", "note": "One of its adsorbed product's ligands still sits in a hollow of the terrace.", "r²SCAN+rVV10": 0.44, "rev-vdW-DF2": 0.36, "RPBE": 0.42}, {"member": "6", "note": "Its own record lists a doubt. It counts from a form of the surface 0.17 eV below the prepared one. One of its adsorbed product's ligands still sits in a hollow of the terrace. r²SCAN+rVV10 chose that product, and in RPBE the path's end is lower.", "r²SCAN+rVV10": -0.12, "rev-vdW-DF2": -0.11, "RPBE": 0.04}], "agreement": {"margin": 0.03, "all methods but RPBE": {"on_each_member's_sign": {"agree": 3, "disagree": 0}, "on_each_pair's_order": {"agree": 3, "disagree": 0}}, "all methods": {"on_each_member's_sign": {"agree": 2, "disagree": 1}, "on_each_pair's_order": {"agree": 3, "disagree": 0}}, "rev-vdW-DF2 against r²SCAN+rVV10": {"on_each_member's_sign": {"agree": 3, "disagree": 0}, "on_each_pair's_order": {"agree": 3, "disagree": 0}, "mean_difference": -0.0467, "mean_absolute_difference_as_percent_of_the_mean_size": 15.0, "mean_absolute_difference_in_changes_between_members_as_percent_of_their_mean_size": 14.3}, "RPBE against r²SCAN+rVV10": {"on_each_member's_sign": {"agree": 2, "disagree": 1}, "on_each_pair's_order": {"agree": 3, "disagree": 0}, "mean_difference": 0.04, "mean_absolute_difference_as_percent_of_the_mean_size": 18.7, "mean_absolute_difference_in_changes_between_members_as_percent_of_their_mean_size": 28.6}}}, {"quantity": "the desorption energy of the lowest adsorbed product found, in eV", "methods_and_checks": ["Plane-wave PAW DFT on slabs in the DFT code, with no zero-point terms. A learned potential proposed the structures, r²SCAN+rVV10 converged them, and any other method is a single point on those. This sort of step hasn't been checked against measurements. In a related check of 14 measured bonds of H, O, Cl and I atoms to metals, r²SCAN+rVV10 overbound by a mean 12% (28% in the four with a halogen), where RPBE erred by 5%. RPBE has no dispersion term, so can put a state that dispersion binds, as it does a large adsorbed molecule, far too high. The methods' agreement is therefore also counted without it."], "members": [{"member": "1", "note": "One of its adsorbed product's ligands still sits in a hollow of the terrace.", "r²SCAN+rVV10": 5.57, "rev-vdW-DF2": 4.99, "RPBE": 2.86}, {"member": "4", "note": "One of its adsorbed product's ligands still sits in a hollow of the terrace.", "r²SCAN+rVV10": 5.57, "rev-vdW-DF2": 4.93, "RPBE": 2.66}, {"member": "6", "note": "Its own record lists a doubt. One of its adsorbed product's ligands still sits in a hollow of the terrace. r²SCAN+rVV10 chose that product, and in RPBE the path's end is lower.", "r²SCAN+rVV10": 5.08, "rev-vdW-DF2": 4.45, "RPBE": 2.15}], "agreement": {"margin": 0.03, "all methods but RPBE": {"on_each_member's_sign": {"agree": 3, "disagree": 0}, "on_each_pair's_order": {"agree": 2, "disagree": 0, "too_close_to_tell": 1}}, "all methods": {"on_each_member's_sign": {"agree": 3, "disagree": 0}, "on_each_pair's_order": {"agree": 2, "disagree": 0, "too_close_to_tell": 1}}, "rev-vdW-DF2 against r²SCAN+rVV10": {"on_each_member's_sign": {"agree": 3, "disagree": 0}, "on_each_pair's_order": {"agree": 2, "disagree": 0, "too_close_to_tell": 1}, "mean_difference": -0.617, "mean_absolute_difference_as_percent_of_the_mean_size": 11.4, "mean_absolute_difference_in_changes_between_members_as_percent_of_their_mean_size": 12.2}, "RPBE against r²SCAN+rVV10": {"on_each_member's_sign": {"agree": 3, "disagree": 0}, "on_each_pair's_order": {"agree": 2, "disagree": 0, "too_close_to_tell": 1}, "mean_difference": -2.85, "mean_absolute_difference_as_percent_of_the_mean_size": 52.7, "mean_absolute_difference_in_changes_between_members_as_percent_of_their_mean_size": 44.9}}}, {"quantity": "the reaction energy, to the product in the gas, in eV", "methods_and_checks": ["Plane-wave PAW DFT on slabs in the DFT code, with no zero-point terms. A learned potential proposed the structures, r²SCAN+rVV10 converged them, and any other method is a single point on those. This sort of step hasn't been checked against measurements. In a related check of 14 measured bonds of H, O, Cl and I atoms to metals, r²SCAN+rVV10 overbound by a mean 12% (28% in the four with a halogen), where RPBE erred by 5%. RPBE has no dispersion term, so can put a state that dispersion binds, as it does a large adsorbed molecule, far too high. The methods' agreement is therefore also counted without it."], "members": [{"member": "1", "note": "One of its adsorbed product's ligands still sits in a hollow of the terrace.", "r²SCAN+rVV10": 6.08, "rev-vdW-DF2": 5.43, "RPBE": 3.35}, {"member": "4", "note": "One of its adsorbed product's ligands still sits in a hollow of the terrace.", "r²SCAN+rVV10": 6.01, "rev-vdW-DF2": 5.3, "RPBE": 3.08}, {"member": "6", "note": "Its own record lists a doubt. It counts from a form of the surface 0.17 eV below the prepared one. One of its adsorbed product's ligands still sits in a hollow of the terrace.", "r²SCAN+rVV10": 4.96, "rev-vdW-DF2": 4.33, "RPBE": 2.19}], "agreement": {"margin": 0.03, "all methods but RPBE": {"on_each_member's_sign": {"agree": 3, "disagree": 0}, "on_each_pair's_order": {"agree": 3, "disagree": 0}}, "all methods": {"on_each_member's_sign": {"agree": 3, "disagree": 0}, "on_each_pair's_order": {"agree": 3, "disagree": 0}}, "rev-vdW-DF2 against r²SCAN+rVV10": {"on_each_member's_sign": {"agree": 3, "disagree": 0}, "on_each_pair's_order": {"agree": 3, "disagree": 0}, "mean_difference": -0.663, "mean_absolute_difference_as_percent_of_the_mean_size": 11.7, "mean_absolute_difference_in_changes_between_members_as_percent_of_their_mean_size": 7.1}, "RPBE against r²SCAN+rVV10": {"on_each_member's_sign": {"agree": 3, "disagree": 0}, "on_each_pair's_order": {"agree": 3, "disagree": 0}, "mean_difference": -2.81, "mean_absolute_difference_as_percent_of_the_mean_size": 49.4, "mean_absolute_difference_in_changes_between_members_as_percent_of_their_mean_size": 17.9}}}]}